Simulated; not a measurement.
{"formula": "Rh2PtZn4", "space_group": "I4/mmm", "property": "relaxed structure and formation energy", "method": {"name": "r²SCAN", "program": "our DFT code", "known_error": "On alloys and other crystals with few anions or none in our tests, it missed measured formation enthalpies by 0.05 eV per atom and volumes by 1.5% on average. Its competing phases and elements may have used any of our builds. Put on one zero, their energies agreed within 0.13 meV per atom in nine of ten, but about one magnetic run in fifty ended in another state."}, "notes": ["A learned potential took the relaxation's first steps, and DFT finished it. No distortion of lower symmetry was looked for, except any that an order of spins or orbitals brings, so the crystal may be unstable against one.", "The values with spin–orbit coupling rest on a further run, with no atom moved. All the others leave it out. In our tests on six compounds, our DFT code and VASP differed by 0.01 eV per atom on average in the coupling's effect on the formation energy.", "The hull is built from a list of measured and predicted phases of these elements, in the same method. Most of those were relaxed by a learned potential and then loosely by DFT, which in a few left the potential's cell as it was.", "In our tests the cohesive energies of 22 transition metals missed by 0.4 eV per atom on average, and a compound carries its elements' errors in proportion.", "The states at the Fermi level are averaged over about 0.1 eV.", "The formation energy is relative to fcc Rh, fcc Pt and hcp Zn.", "Our list of phases has no other structure of this formula, so none was compared."], "structure": {"cell": {"a": 5.887, "c": 6.029}, "sites": [["Rh", "4c", 0, 0.5, 0], ["Pt", "2a", 0, 0, 0], ["Zn", "8f", 0.25, 0.25, 0.25]], "relaxed_in": "r²SCAN", "before_relaxation": {"source": "a calculated one from the Alexandria database", "space_group": "I4/mmm", "cell": {"a": 5.948, "c": 6.123}, "sites": [["Rh", "4c", 0, 0.5, 0], ["Pt", "2a", 0, 0, 0], ["Zn", "8f", 0.25, 0.25, 0.25]]}}, "values": {"formation_energy_eV_per_atom": -0.495, "energy_above_hull_meV_per_atom": 20, "cohesive_energy_eV_per_atom": 3.7, "band_gap_eV": 0.0, "states_at_fermi_level_per_eV_per_atom": 0.17, "unenhanced_sommerfeld_coefficient_mJ_per_K2_per_mol_of_atoms": 0.4, "density_g_per_cm3": 10.53, "volume_Å3_per_atom": 14.92, "magnetic_order": "none", "formation_energy_with_spin_orbit_eV_per_atom": -0.484, "band_gap_with_spin_orbit_eV": 0.0, "states_at_fermi_level_with_spin_orbit_per_eV_per_atom": 0.17, "dimensions_of_bonding": 3, "is_polar": false, "nearest_neighbours_Å": {"Pt–Zn": 2.57, "Rh–Zn": 2.57}, "neighbours": {"Rh": "8 Zn at 2.57 Å, 2 Pt at 2.94 Å and 2 Rh at 3.01 Å [distorted cuboctahedron]", "Pt": "8 Zn at 2.57 Å and 4 Rh at 2.94 Å [distorted cuboctahedron]", "Zn": "4 Rh at 2.57 Å, 2 Pt at 2.57 Å and 6 Zn (4 at 2.94 and 2 at 3.01 Å)"}, "lowest_mixture_of_other_formulas": [{"formula": "RhPtZn2", "space_group": "Fm-3m", "share_of_atoms": 0.571, "formation_energy_eV_per_atom": -0.58, "structure_is_from": "the Materials Project"}, {"formula": "RhZn2", "space_group": "Cmcm", "share_of_atoms": 0.429, "formation_energy_eV_per_atom": -0.428, "structure_is_from": "Alexandria"}], "energy_above_that_mixture_meV_per_atom": 20}, "notes_on_the_results": {"notes": ["No lower state came from starting with parallel spins.", "Its electrons could fill whole bands, but these overlap the next by at least 1.45 eV."]}, "run_times": {"relaxation_and_ground_state": ["The learned potential PET-MAD, first guess at the structure, which DFT may not use (7 atoms): 15 s on 4 vCPUs (AMD EPYC).", "Our DFT code, r²SCAN single point, 5 runs (7 atoms): from 6 s (7×7×7 k-mesh, light settings) to 13 s (864 k-points) on 4 vCPUs (AMD EPYC), summing to 48 s.", "Our DFT code, r²SCAN relaxation (7 atoms, 384 k-points, 4 steps): 10 s on 4 vCPUs (AMD EPYC).", "Our DFT code, r²SCAN single point with band energies (7 atoms, 8×8×8 k-mesh, bands at 197 k-points): 20 s on 4 vCPUs (AMD EPYC).", "Our DFT code, r²SCAN single point with density of states (7 atoms, 6×6×6 k-mesh, 12×12×12 k-mesh for the density of states): 15 s on 4 vCPUs (AMD EPYC).", "Our DFT code, r²SCAN+SOC single point with density of states (7 atoms, 6×6×6 k-mesh, 12×12×12 k-mesh for the density of states): 16 s on 16 vCPUs (AMD EPYC).", "Together these used 11 vCPU-minutes."]}}